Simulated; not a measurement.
{"formula": "Na6PtAs2", "space_group": "R-3m", "property": "effective masses", "method": {"name": "r²SCAN without spin–orbit coupling or phonons, as the bare bands' conductivity masses, averaged over each edge's carriers at 300 K", "program": "The DFT code and BoltzTraP2 26.3.1", "known_error": "In our tests against HSE06 with spin–orbit coupling, r²SCAN's mean masses were 8% off for the electrons of 12 semiconductors and 13% off for the holes of nine, which were mostly too light."}, "notes": ["A carrier's mass is the harmonic mean over directions.", "The distance to the next band is the least at one k-point, among the states within 0.1 eV of the edge.", "Spin–orbit coupling on its heavy atoms can change the masses markedly.", "Spin–orbit coupling splits a degenerate valence top, and can make the holes' density-of-states mass lighter.", "Coordinates of k are in the reciprocal axes of the conventional cell.", "The remaining notes are on the crystal's structure and ground state.", "The ground state's two gaps alone don't show whether spin–orbit coupling has inverted the bands.", "With spin–orbit coupling a gap in r²SCAN is usually too narrow, unless the bands are inverted, so it needn't be nearer the real one than the gap without."], "caution": "The crystal's structure or ground state is in some doubt; see the notes after the results.", "structure": {"cell": {"a": 5.012, "c": 28.007}, "sites": [["Na", "6c", 0, 0, 0.1927], ["Na", "6c", 0, 0, 0.3005], ["Na", "6c", 0, 0, 0.4157], ["Pt", "3a", 0, 0, 0], ["As", "6c", 0, 0, 0.0886]], "relaxed_in": "r²SCAN", "starting_structure": "a calculated one from the Alexandria database"}, "values": {"electron_mass_mₑ": 0.52, "electron_masses_by_direction_mₑ": {"in the ab plane": 0.42, "along c": 1.0}, "electron_density_of_states_mass_mₑ": 1.6, "effective_density_of_conduction_states_at_300_K_per_cm3": 5.3e+19, "conduction_bottom_at": "near k = (0.5, 0, 0.2)", "distance_to_the_next_conduction_band_eV": 1.57, "hole_mass_mₑ": 1.3, "hole_masses_by_direction_mₑ": {"in the ab plane": 1.0, "along c": 2.2}, "hole_density_of_states_mass_mₑ": 2.9, "effective_density_of_valence_states_at_300_K_per_cm3": 1.3e+20, "valence_top_at": "zone-boundary point k = (0, 0, 1.5)", "distance_to_the_next_valence_band_eV": 0.0}, "ground_state": {"method": "r²SCAN", "program": "dft", "energy_above_hull_meV_per_atom": 18, "magnetic_order": "none"}, "notes_on_the_results": {"notes": ["Two bands meet at the valence top, to within 5 meV.", "The remaining notes are on the crystal's structure and ground state.", "In r²SCAN, a gap as narrow as this crystal's is often half the real one, or less."]}, "run_times": {"this_property": ["r²SCAN single point with band energies, 2 runs (9 atoms, 108 k-points): 7 s (bands at 1 k-point) and 14 s (bands at 35 k-points) on 4 vCPUs (Intel Xeon).", "r²SCAN single point with band energies, 5 runs (9 atoms, 108 k-points): from 4 s (bands at 252 k-points) to 16 s (bands at 320 k-points) on 16 vCPUs, summing to 47 s.", "BoltzTraP2, band interpolation and Boltzmann transport (9 atoms, 3 bands, 707 irreducible k-points): 19 s on 4 vCPUs (AMD EPYC).", "Together these used 15 vCPU-minutes."]}}